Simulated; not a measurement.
{"material": "amorphous Ga₉₀Hf₁₀ oxide", "family": "amorphous oxide semiconductors", "design": {"base": "Ga", "second": "Hf", "second_percent": 10, "third": null, "third_percent": 0, "fourth": null, "fourth_percent": 0}, "nominal_atomic_percent": {"Ga": 35.29, "Hf": 3.92, "O": 60.78}, "method": "One cell of this glass, which learned potentials quenched from the melt and DFT then relaxed. One cell's values scatter about the glass's. Springs kept the hot anions from pairing. So fast a quench leaves more disorder than a real glass has, and the composition may really crystallise or unmix. VASP then calculated the cells in r²SCAN+rVV10 at one k-point, without spin. A cell counts as relaxed if no force is over 0.15 eV/Å. A learned potential proposes how the ions follow a strain or a field, and directions in which it slides are pinned. That can leave one cell's modulus a fifth too high. The moduli are Voigt's averages, an upper bound. Neighbours are counted within 1.32 times the cation's usual distance to its three nearest anions, and their means are over the cations. The mean bond length averages each kind of bond's median. The formation energy is from the elements' crystals and molecules, whose runs had their own cutoff and k-meshes, with no correction. The electrons' responses are plain r²SCAN's. The spectrum is of independent electrons on a finer mesh, with the empty bands raised by HSE06's shift. Tauc's line is fitted where α is 30,000 to 200,000 per cm, and no gap is given where it ends well below the cells' lowest transitions. The index is at 633 nm, from ε∞ in a finite field, with that spectrum's dispersion.", "check_against_measurements": {"summary": "Against measurements on dense films and bulk glasses of oxides and oxynitrides, this method's mean error, and its root-mean-square error in a change, were: density 1% low and 5% (45 cases); Young's modulus 18% low and 21% (29 cases); index 1% high and 3% (34 cases); dielectric constant κ 3% low and 37% (76 cases); Tauc gap 13% low and 23% (31 cases, and 1 with no value). Over amorphous materials of all sorts, they were 1% high and 2% for 50 bond lengths, and 1% high and 13% for 53 coordination numbers. No formation energy or thermal conductivity was compared.", "properties": {"density": {"bar": "met", "least_change_taken_as_resolved": "12%"}, "Young's modulus": {"bar": "missed, with an error in a change of 21% (23% among films), against a bar of 11% and 64% for predicting no change", "least_change_taken_as_resolved": "26%"}, "refractive index": {"bar": "missed, with an error in a change of 4.1% among films, against a bar of 3.5% and 19% for predicting no change", "least_change_taken_as_resolved": "7%"}, "dielectric constant κ": {"bar": "missed, with an error in a change of 37% (45% among films), against a bar of 15% and 90% for predicting no change", "least_change_taken_as_resolved": "57%"}, "mean bond length": {"bar": "missed, with an error in a change of 2.7% among films, against a bar of 2% and 22% for predicting no change", "least_change_taken_as_resolved": "4%"}, "mean coordination number": {"bar": "missed, with an error in a change of 13% (15% among films), against a bar of 10% and 69% for predicting no change", "least_change_taken_as_resolved": "17%"}}}, "atoms_in_the_cell": {"Ga": 36, "Hf": 4, "O": 62}, "density_g_per_cm3": 5.924, "youngs_modulus_gpa": 116.583, "mean_coordination": 4.875, "mean_bond_length_angstrom": 1.928, "formation_energy_ev_per_atom": -2.2, "static_dielectric_constant": 13.85, "refractive_index": 1.932, "bulk_modulus_gpa": 94.308, "shear_modulus_gpa": 45.048, "electronic_dielectric_constant": 3.629, "hse06_gap_between_levels_at_gamma_ev": 3.85, "failures": [], "structure_from_the_learned_potential": {"cubic_cell_side_angstrom": 10.597, "positions_angstrom": {"Ga": [[10.329, 6.985, 1.056], [7.337, 2.416, 5.345], [5.557, 4.462, 1.441], [2.959, 7.153, 1.348], [2.29, 0.713, 5.51], [5.32, 1.378, 0.252], [10.25, 10.123, 1.299], [2.769, 0.067, 9.999], [5.014, 3.907, 9.059], [0.493, 4.297, 8.822], [10.445, 5.809, 5.036], [4.843, 1.821, 3.456], [2.395, 0.128, 2.528], [5.314, 6.041, 4.483], [3.64, 8.765, 7.455], [8.316, 4.861, 2.889], [5.21, 8.902, 9.954], [8.344, 9.16, 9.816], [7.781, 5.563, 10.047], [7.168, 1.815, 8.11], [6.651, 7.56, 7.267], [2.993, 4.643, 2.903], [1.027, 8.386, 9.478], [0.227, 3.796, 1.286], [9.427, 6.832, 8.185], [7.797, 4.979, 6.255], [0.493, 8.892, 6.305], [5.533, 10.239, 5.709], [4.41, 2.888, 6.58], [0.963, 3.185, 6.173], [7.244, 0.098, 3.129], [8.234, 10.051, 6.618], [9.105, 8.226, 3.804], [10.096, 1.596, 3.71], [2.984, 5.58, 6.592], [2.548, 2.751, 0.348]], "Hf": [[10.584, 1.045, 8.864], [6.259, 7.612, 1.979], [2.64, 7.817, 4.215], [8.316, 2.064, 0.942]], "O": [[9.691, 7.877, 10.08], [6.331, 6.107, 6.018], [4.568, 8.028, 0.832], [2.694, 2.334, 6.374], [7.437, 8.799, 3.116], [0.547, 1.556, 5.216], [2.078, 6.355, 2.886], [5.313, 2.351, 8.098], [9.583, 2.95, 2.547], [7.609, 3.303, 7.019], [6.175, 1.344, 1.913], [4.702, 7.608, 3.696], [0.687, 10.321, 7.586], [0.461, 7.697, 7.836], [0.597, 0.538, 2.542], [9.252, 0.09, 10.289], [9.881, 5.337, 1.665], [7.406, 3.851, 1.506], [1.452, 4.888, 7.272], [8.774, 0.808, 7.861], [9.957, 2.586, 10.551], [6.722, 8.867, 5.953], [3.294, 7.385, 6.311], [0.806, 7.349, 5.093], [4.374, 3.026, 0.002], [8.692, 0.406, 2.041], [2.802, 8.97, 9.063], [3.636, 5.19, 4.793], [6.78, 0.767, 6.512], [3.231, 0.927, 1.083], [7.62, 6.641, 0.913], [9.024, 6.393, 3.915], [6.38, 5.734, 2.957], [7.54, 6.311, 8.336], [6.057, 4.894, 10.147], [9.364, 5.863, 6.555], [9.44, 9.225, 5.392], [4.263, 4.585, 7.501], [9.592, 5.305, 9.376], [2.562, 8.897, 2.508], [6.828, 9.07, 0.222], [4.558, 3.474, 2.716], [10.085, 8.459, 2.194], [8.246, 8.701, 8.005], [0.676, 4.264, 4.715], [1.465, 4.218, 10.357], [6.993, 1.842, 9.984], [3.921, 10.329, 6.531], [1.454, 7.159, 0.259], [5.211, 8.141, 8.285], [3.983, 5.538, 1.462], [7.946, 4.061, 4.59], [8.312, 1.15, 4.401], [1.981, 1.649, 9.475], [1.848, 9.552, 5.155], [0.054, 2.817, 7.801], [1.884, 3.339, 2.069], [5.464, 2.62, 5.102], [3.167, 1.09, 3.88], [1.012, 9.983, 10.522], [4.677, 0.052, 9.745], [5.597, 0.11, 3.961]]}}, "structure_relaxed_by_dft": {"cubic_cell_side_angstrom": 10.573, "positions_angstrom": {"Ga": [[10.276, 6.956, 1.046], [7.329, 2.413, 5.338], [5.518, 4.449, 1.426], [2.937, 7.124, 1.344], [2.277, 0.711, 5.526], [5.31, 1.372, 0.263], [10.243, 10.095, 1.304], [2.778, 0.07, 9.962], [4.999, 3.932, 9.042], [0.497, 4.289, 8.812], [10.419, 5.781, 4.999], [4.833, 1.821, 3.458], [2.413, 0.132, 2.532], [5.298, 6.013, 4.458], [3.62, 8.75, 7.434], [8.284, 4.852, 2.86], [5.184, 8.873, 9.928], [8.312, 9.151, 9.797], [7.771, 5.538, 10.057], [7.153, 1.808, 8.098], [6.635, 7.532, 7.247], [2.952, 4.619, 2.916], [1.022, 8.369, 9.456], [0.228, 3.77, 1.279], [9.406, 6.814, 8.167], [7.778, 4.968, 6.254], [0.505, 8.871, 6.29], [5.501, 10.209, 5.696], [4.396, 2.901, 6.567], [0.952, 3.179, 6.161], [7.228, 0.088, 3.13], [8.208, 10.034, 6.587], [9.102, 8.208, 3.802], [10.074, 1.576, 3.704], [2.961, 5.579, 6.563], [2.561, 2.753, 0.358]], "Hf": [[10.567, 1.046, 8.859], [6.247, 7.607, 1.972], [2.624, 7.8, 4.188], [8.306, 2.037, 0.944]], "O": [[9.67, 7.876, 10.042], [6.309, 6.088, 5.995], [4.556, 7.99, 0.829], [2.68, 2.346, 6.376], [7.425, 8.771, 3.115], [0.53, 1.54, 5.225], [2.036, 6.337, 2.887], [5.301, 2.371, 8.087], [9.543, 2.928, 2.538], [7.619, 3.29, 7.017], [6.202, 1.347, 1.913], [4.687, 7.588, 3.67], [0.732, 10.299, 7.572], [0.472, 7.674, 7.811], [0.619, 0.546, 2.535], [9.216, 0.106, 10.281], [9.858, 5.306, 1.667], [7.398, 3.851, 1.44], [1.429, 4.886, 7.248], [8.769, 0.796, 7.845], [9.955, 2.558, 10.515], [6.7, 8.837, 5.918], [3.277, 7.383, 6.273], [0.789, 7.335, 5.063], [4.39, 3.037, 0.021], [8.703, 0.398, 2.07], [2.814, 8.927, 9.065], [3.614, 5.168, 4.777], [6.745, 0.762, 6.513], [3.27, 0.923, 1.078], [7.661, 6.659, 0.933], [8.989, 6.375, 3.898], [6.354, 5.71, 2.916], [7.525, 6.266, 8.312], [6.009, 4.96, 10.132], [9.355, 5.846, 6.535], [9.425, 9.207, 5.383], [4.246, 4.606, 7.484], [9.583, 5.3, 9.38], [2.561, 8.875, 2.479], [6.801, 9.062, 0.245], [4.538, 3.464, 2.716], [10.074, 8.433, 2.19], [8.209, 8.68, 7.985], [0.695, 4.239, 4.675], [1.482, 4.22, 10.343], [6.983, 1.847, 9.965], [3.892, 10.332, 6.534], [1.434, 7.135, 0.252], [5.197, 8.117, 8.255], [3.927, 5.504, 1.451], [7.928, 4.054, 4.573], [8.296, 1.123, 4.421], [1.99, 1.66, 9.451], [1.85, 9.528, 5.119], [0.047, 2.807, 7.792], [1.872, 3.293, 2.077], [5.458, 2.623, 5.095], [3.154, 1.108, 3.892], [1.009, 9.986, 10.482], [4.687, 0.06, 9.693], [5.567, 0.101, 3.947]]}}, "run_times": ["melt and quench on the learned potential PET-MAD-S 1.6 (with VASP's single points, to correct its pressure), 6 runs (102 atoms): 2,341 to 4,854 s each on 16 vCPUs (AMD EPYC).", "r²SCAN+rVV10 relaxation in VASP, 6 runs (102 atoms): 595 to 2,728 s each on 16 vCPUs (AMD EPYC, Intel Xeon).", "r²SCAN response to a field in VASP, 4 runs (102 atoms): 2,086 to 2,915 s each on 16 vCPUs (AMD EPYC).", "r²SCAN+rVV10 force constants in VASP, 4 runs (102 atoms): 1,208 to 1,835 s each on 16 vCPUs (AMD EPYC, Intel Xeon).", "r²SCAN+rVV10 elastic constants in VASP, 6 runs (102 atoms): 1,759 to 3,531 s each on 16 vCPUs (AMD EPYC).", "HSE06 levels in VASP, 4 runs (102 atoms): 253 to 617 s each on 16 vCPUs (AMD EPYC, Intel Xeon).", "r²SCAN optical spectrum in VASP, 4 runs (102 atoms): 2,118 to 3,299 s each on 16 vCPUs (AMD EPYC, Intel Xeon)."]}